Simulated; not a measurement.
{"material": "SrZr₀.₂₅Sn₀.₇₅O₃/LaScO₃ on LaScO₃(001)", "family": "junctions of perovskite oxides", "design": {"substrate": "LaScO3", "face": "001", "first": "SrZr0.25Sn0.75O3", "second": "LaScO3"}, "junction": "SrZr₀.₂₅Sn₀.₇₅O₃/LaScO₃ on LaScO₃(001)", "structure": "perovskite", "substrate": "LaScO₃", "face": "(001)", "method": {"program": "dft", "version": "0.2.0 for most permittivities and relaxations of superlattices", "settings": "PAW at 520 eV. Each layer is relaxed in r²SCAN as a strained bulk crystal. Its band edges are those of a dielectric-dependent hybrid, which is PBE0 with its share of exact exchange set once to the inverse of the layer's electronic permittivity in r²SCAN. r²SCAN adds the shifts from a finer k-mesh and from spin–orbit coupling. The potentials at the atoms of an r²SCAN superlattice line up the two layers, whose middles are held while the interfaces relax, and the barriers are the mean of its two interfaces'."}, "check_against_measurements": {"summary": "The barrier for holes was compared with five measured junctions (Schafranek et al., 2011; Treske et al., 2015; Baniecki et al., 2017; Kim et al., 2019; Hoffmann et al., 2026), which are too few for a verdict. Two of the five are photoemission values that their authors think 0.3 and 0.4 eV too small, and two more junctions were left out since laboratories disagree. Its mean error was 0.58 eV in a value, more than the measured values' mean size of 0.34 eV, and 0.43 eV in a change between two junctions, which beats predicting no change (0.73 eV) only through one of the five. Two barriers calculated as 1.1 eV were measured as 0.16 and 0.30 eV, and one calculated as −0.54 eV as 0.15 eV. HSE06, which hadn't been chosen beforehand, did better on the same five, with 0.37 eV in a value and 0.16 eV in a change. The barrier for electrons did worse than predicting no change, with a mean error of 1.2 eV on six junctions, whose values were derived from valence offsets and gaps, or from tunnelling fits that their authors call underestimates (Kim et al., 2017 and 2019; Cho et al., 2021). Alloys and the gaps are unchecked.", "properties": {"barrier for holes": {"bar": "missed, with too few cases, an error in a change of 0.43 eV, against a bar of 0.35 and 0.73 for predicting no change, and an error in a value of 0.58 eV, against a bar of 0.17", "least_change_taken_as_resolved": "0.75 eV"}}, "failed": {"barrier for electrons": "an error in a change of 0.83 eV, against a bar of 0.13 and 0.27 for predicting no change"}}, "warnings": "An alloy is one small ordered cell, the interfaces are undoped, and the atoms don't vibrate. Whether a layer could be grown, or would relax its strain, separate or take another structure, is untested. Each bulk layer keeps a centre of inversion, so a ferroelectric is calculated unpolarised. The superlattice's free planes can polarise. In five junctions with a titanate, barring their moves in the plane changed the r²SCAN line-up by up to 0.05 eV. Relaxed in the DFT code's r²SCAN, eleven alloys' lattice constants lay from 0.1% below to 0.8% above the interpolated ones, so an alloy's strains can be out by that much. Two B cations in equal amounts are in rock-salt order, whose gap may be far from a random alloy's. The layers share an AO plane at one interface and a BO₂ plane at the other, and the barriers are the mean of the two. Those planes leave no charge even where the cations' valences differ, so any electron gas is left out.", "definitions": "The barrier for electrons is the second layer's conduction edge less the first's, and that for holes is the first's valence edge less the second's. Of the four methods, the last is the result, and the only one that the check against measurements speaks of. The substrate only sets the lattice in the plane. Strain is positive under tension, against a lattice that in an alloy is interpolated linearly between calculated ones.", "barriers_from_the_first_layer_into_the_second_eV": {"r²SCAN": {"electrons": 1.056, "holes": -0.263}, "HSE06": {"electrons": 1.53, "holes": -0.355}, "dielectric-dependent hybrid": {"electrons": 1.393, "holes": -0.572}, "that hybrid with spin–orbit coupling": {"electrons": 1.396, "holes": -0.584}}, "calculated_alignment": "staggered (type II)", "layers": [{"material": "SrZr₀.₂₅Sn₀.₇₅O₃", "is_an_ordered_model_of_an_alloy": true, "strains_along_the_cell_vectors_in_the_plane_percent": [-0.21, -0.21], "principal_strains_in_the_plane_percent": [-0.21, -0.21], "strain_along_the_growth_percent": 0.13, "mean_bonds_A": {"Zr–O": 2.083, "Sn–O": 2.061}, "mean_B_O_B_angles_degrees": {"in the plane": 158.2, "across the plane": 158.5}, "electronic_permittivity_r2scan": 3.98, "share_of_exact_exchange": 0.251, "orbitals_of_the_edges_r2scan": {"valence": {"O 2p": 0.992, "Sr 4p": 0.005}, "conduction": {"O 2s": 0.231, "O 2p": 0.203, "Zr 5s": 0.027, "Zr 4d": 0.008, "Sn 5s": 0.405, "Sr 4s": 0.008, "Sr 5s": 0.114}}, "gap_eV": {"r²SCAN": 3.643, "HSE06": 4.601, "dielectric-dependent hybrid": 5.351, "that hybrid with spin–orbit coupling": 5.356}, "structure_before_relaxing_A": {"symbols": ["O", "O", "O", "O", "O", "O", "O", "O", "O", "O", "O", "O", "Zr", "Sn", "Sn", "Sn", "Sr", "Sr", "Sr", "Sr"], "cell": [[5.733, 0.0, 0.0], [0.0, 5.733, 0.0], [0.0, 0.0, 8.1352]], "positions": [[1.289925, 1.576575, -0.203371], [4.156425, 1.289925, 0.203371], [1.576575, 4.443075, -0.203371], [4.443075, 4.156425, 0.203371], [0.286662, 0.0, 2.0338], [2.579838, 2.8665, 2.0338], [1.289925, 1.576575, 4.270971], [4.156425, 1.289925, 3.864228], [1.576575, 4.443075, 4.270971], [4.443075, 4.156425, 3.864228], [-0.286662, 0.0, 6.1014], [3.153162, 2.8665, 6.1014], [0.0, 0.0, 0.0], [2.8665, 2.8665, 0.0], [0.0, 0.0, 4.0676], [2.8665, 2.8665, 4.0676], [2.8665, 0.0, 2.0338], [0.0, 2.8665, 2.0338], [2.8665, 0.0, 6.1014], [0.0, 2.8665, 6.1014]]}, "structure_after_relaxing_A": {"symbols": ["O", "O", "O", "O", "O", "O", "O", "O", "O", "O", "O", "O", "Zr", "Sn", "Sn", "Sn", "Sr", "Sr", "Sr", "Sr"], "cell": [[5.733, 0.0, 0.0], [0.0, 5.733, 0.0], [-0.003464, 0.019579, 8.135217]], "positions": [[1.246187, 1.659448, 7.865626], [4.089411, 1.246798, 0.271161], [1.640125, 4.505781, 7.864055], [4.483349, 4.093131, 0.269591], [0.361826, 0.071751, 2.055603], [2.471656, 2.955845, 2.043515], [1.250474, 1.625239, 4.359649], [4.113626, 1.262814, 3.768926], [1.61591, 4.489764, 4.366291], [4.479062, 4.12734, 3.775568], [5.367711, -0.052172, 6.079614], [3.25788, 2.796734, 6.091701], [-0.0, -0.0, 0.0], [2.8665, 2.8665, 0.0], [-0.001732, 0.009789, 4.067608], [2.864768, 2.876289, 4.067608], [2.889731, -0.147856, 2.049262], [-0.03747, 2.727949, 2.052578], [2.839805, 0.167435, 6.085955], [0.034006, 3.02463, 6.082639]]}}, {"material": "LaScO₃", "is_an_ordered_model_of_an_alloy": false, "strains_along_the_cell_vectors_in_the_plane_percent": [0.0, 0.0], "principal_strains_in_the_plane_percent": [0.0, 0.0], "strain_along_the_growth_percent": -0.12, "mean_bonds_A": {"Sc–O": 2.104}, "mean_B_O_B_angles_degrees": {"in the plane": 149.3, "across the plane": 147.5}, "electronic_permittivity_r2scan": 4.64, "share_of_exact_exchange": 0.216, "orbitals_of_the_edges_r2scan": {"valence": {"O 2p": 0.96, "La 5p": 0.011, "La 5d": 0.019, "La 4f": 0.006}, "conduction": {"O 2p": 0.022, "Sc 3d": 0.63, "La 5d": 0.099, "La 4f": 0.249}}, "gap_eV": {"r²SCAN": 4.437, "HSE06": 5.776, "dielectric-dependent hybrid": 6.172, "that hybrid with spin–orbit coupling": 6.168}, "structure_before_relaxing_A": {"symbols": ["O", "O", "O", "O", "O", "O", "O", "O", "O", "O", "O", "O", "Sc", "Sc", "Sc", "Sc", "La", "La", "La", "La"], "cell": [[5.733, 0.0, 0.0], [0.0, 5.733, 0.0], [0.0, 0.0, 8.107]], "positions": [[1.289925, 1.576575, -0.202692], [4.156425, 1.289925, 0.202692], [1.576575, 4.443075, -0.202692], [4.443075, 4.156425, 0.202692], [0.286626, 0.0, 2.02675], [2.579874, 2.8665, 2.02675], [1.289925, 1.576575, 4.256192], [4.156425, 1.289925, 3.850808], [1.576575, 4.443075, 4.256192], [4.443075, 4.156425, 3.850808], [-0.286626, 0.0, 6.08025], [3.153126, 2.8665, 6.08025], [0.0, 0.0, 0.0], [2.8665, 2.8665, 0.0], [0.0, 0.0, 4.0535], [2.8665, 2.8665, 4.0535], [2.8665, 0.0, 2.02675], [0.0, 2.8665, 2.02675], [2.8665, 0.0, 6.08025], [0.0, 2.8665, 6.08025]]}, "structure_after_relaxing_A": {"symbols": ["O", "O", "O", "O", "O", "O", "O", "O", "O", "O", "O", "O", "Sc", "Sc", "Sc", "Sc", "La", "La", "La", "La"], "cell": [[5.733, 0.0, 0.0], [0.0, 5.733, 0.0], [0.0, 0.0, 8.097501]], "positions": [[1.182107, 1.69116, 7.6738], [4.048607, 1.17534, 0.423701], [1.684393, 4.55766, 7.6738], [4.550893, 4.04184, 0.423701], [0.56364, 0.175148, 2.024375], [2.30286, 3.041648, 2.024375], [1.182107, 1.69116, 4.472452], [4.048607, 1.17534, 3.625049], [1.684393, 4.55766, 4.472452], [4.550893, 4.04184, 3.625049], [5.16936, -0.175148, 6.073126], [3.43014, 2.691352, 6.073126], [0.0, 0.0, -0.0], [2.8665, 2.8665, -0.0], [0.0, 0.0, 4.048751], [2.8665, 2.8665, 4.048751], [2.921745, -0.229547, 2.024375], [-0.055245, 2.636953, 2.024375], [2.811255, 0.229547, 6.073126], [0.055245, 3.096047, 6.073126]]}}], "superlattice": {"thicknesses_A": {"LaScO₃": 22.3, "SrZr₀.₂₅Sn₀.₇₅O₃": 26.4}, "atoms_held": [1, 3, 6, 8, 11, 14, 17, 20, 23, 26, 29, 31, 34, 36, 39, 42, 45, 48, 51, 53, 56, 59, 63, 66, 70, 73, 76, 79, 82, 85, 89, 92, 95, 98, 102, 105, 108, 111, 115, 118], "structure_before_relaxing_A": {"symbols": ["O", "O", "O", "O", "O", "O", "O", "O", "O", "O", "O", "O", "O", "O", "O", "O", "O", "O", "O", "O", "O", "O", "O", "O", "O", "O", "O", "O", "O", "O", "O", "O", "O", "Sc", "Sc", "Sc", "Sc", "Sc", "Sc", "Sc", "Sc", "Sc", "Sc", "Sc", "La", "La", "La", "La", "La", "La", "La", "La", "La", "La", "La", "O", "O", "O", "O", "O", "O", "O", "O", "O", "O", "O", "O", "O", "O", "O", "O", "O", "O", "O", "O", "O", "O", "O", "O", "O", "O", "O", "O", "O", "O", "O", "O", "O", "O", "O", "O", "O", "O", "O", "Zr", "Zr", "Zr", "Sn", "Sn", "Sn", "Sn", "Sn", "Sn", "Sn", "Sn", "Sn", "Sn", "Sr", "Sr", "Sr", "Sr", "Sr", "Sr", "Sr", "Sr", "Sr", "Sr", "Sr", "Sr", "Sr"], "cell": [[5.733, 0.0, 0.0], [0.0, 5.733, 0.0], [-0.011258, 0.063632, 48.707583]], "positions": [[1.170849, 1.754792, 48.283882], [1.182107, 1.69116, 7.6738], [1.182107, 1.69116, 15.771301], [4.048607, 1.17534, 8.521202], [4.048607, 1.17534, 16.618703], [1.673135, 4.621292, 48.283882], [1.684393, 4.55766, 7.6738], [1.684393, 4.55766, 15.771301], [4.550893, 4.04184, 8.521202], [4.550893, 4.04184, 16.618703], [0.56364, 0.175148, 2.024375], [0.56364, 0.175148, 10.121876], [0.56364, 0.175148, 18.219377], [2.30286, 3.041648, 2.024375], [2.30286, 3.041648, 10.121876], [2.30286, 3.041648, 18.219377], [1.182107, 1.69116, 4.472452], [1.182107, 1.69116, 12.569953], [1.182107, 1.69116, 20.667454], [4.048607, 1.17534, 3.625049], [4.048607, 1.17534, 11.72255], [4.048607, 1.17534, 19.820051], [1.684393, 4.55766, 4.472452], [1.684393, 4.55766, 12.569953], [1.684393, 4.55766, 20.667454], [4.550893, 4.04184, 3.625049], [4.550893, 4.04184, 11.72255], [4.550893, 4.04184, 19.820051], [5.16936, 5.557852, 6.073126], [5.16936, 5.557852, 14.170627], [3.43014, 2.691352, 6.073126], [3.43014, 2.691352, 14.170627], [3.43014, 2.691352, 22.268128], [-0.0, -0.0, -0.0], [-0.0, 5.733, 8.097501], [-0.0, 5.733, 16.195002], [2.8665, 2.8665, 8.097501], [2.8665, 2.8665, 16.195002], [-0.0, 5.733, 4.048751], [-0.0, 5.733, 12.146252], [-0.0, 5.733, 20.243753], [2.8665, 2.8665, 4.048751], [2.8665, 2.8665, 12.146252], [2.8665, 2.8665, 20.243753], [2.921745, 5.503453, 2.024375], [2.921745, 5.503453, 10.121876], [2.921745, 5.503453, 18.219377], [5.677755, 2.636953, 2.024375], [5.677755, 2.636953, 10.121876], [5.677755, 2.636953, 18.219377], [2.811255, 0.229547, 6.073126], [2.811255, 0.229547, 14.170627], [0.055245, 3.096047, 6.073126], [0.055245, 3.096047, 14.170627], [0.055245, 3.096047, 22.268128], [1.248785, 1.644764, 24.032341], [1.245321, 1.664343, 32.167558], [1.241857, 1.683922, 40.302775], [4.088545, 1.251693, 24.573093], [4.085081, 1.271272, 32.70831], [4.081617, 1.290851, 40.843527], [4.089411, 1.246798, 0.271161], [1.642723, 4.491097, 24.03077], [1.639259, 4.510676, 32.165987], [1.635795, 4.530255, 40.301204], [4.482483, 4.098026, 24.571523], [4.479019, 4.117605, 32.70674], [4.475555, 4.137184, 40.841957], [4.483349, 4.093131, 0.269591], [0.36096, 0.076646, 26.357535], [0.357496, 0.096225, 34.492752], [0.354032, 0.115804, 42.627969], [2.47079, 2.96074, 26.345447], [2.467326, 2.980319, 34.480664], [2.463862, 2.999898, 42.615881], [1.249608, 1.630134, 28.661581], [1.246144, 1.649713, 36.796798], [1.24268, 1.669292, 44.932015], [4.11276, 1.267709, 28.070858], [4.109296, 1.287288, 36.206075], [4.105832, 1.306867, 44.341292], [1.615044, 4.494659, 28.668223], [1.61158, 4.514238, 36.80344], [1.608116, 4.533817, 44.938657], [4.478196, 4.132235, 28.0775], [4.474732, 4.151814, 36.212717], [4.471268, 4.171393, 44.347934], [5.370309, 5.666144, 22.246329], [5.366845, 5.685723, 30.381546], [5.363381, 5.705302, 38.516763], [5.359917, 5.724881, 46.65198], [3.257014, 2.801629, 30.393633], [3.25355, 2.821208, 38.52885], [3.250086, 2.840787, 46.664067], [-0.000866, 5.737895, 24.301932], [-0.00433, 5.757474, 32.437149], [-0.007794, 5.777053, 40.572366], [2.865634, 2.871395, 24.301932], [2.86217, 2.890974, 32.437149], [2.858706, 2.910553, 40.572366], [2.8665, 2.8665, 0.0], [-0.002598, 5.747684, 28.36954], [-0.006062, 5.767263, 36.504757], [-0.009526, 5.786842, 44.639974], [2.863902, 2.881184, 28.36954], [2.860438, 2.900763, 36.504757], [2.856974, 2.920342, 44.639974], [2.888865, 5.590039, 26.351194], [2.885401, 5.609618, 34.486411], [2.881937, 5.629197, 42.621628], [5.694664, 2.732844, 26.35451], [5.6912, 2.752423, 34.489727], [5.687736, 2.772002, 42.624944], [2.842403, 0.152751, 22.25267], [2.838939, 0.17233, 30.387887], [2.835475, 0.191909, 38.523104], [2.832011, 0.211488, 46.658321], [0.03314, 3.029525, 30.384571], [0.029676, 3.049104, 38.519788], [0.026212, 3.068683, 46.655005]]}, "structure_after_relaxing_A": {"symbols": ["O", "O", "O", "O", "O", "O", "O", "O", "O", "O", "O", "O", "O", "O", "O", "O", "O", "O", "O", "O", "O", "O", "O", "O", "O", "O", "O", "O", "O", "O", "O", "O", "O", "Sc", "Sc", "Sc", "Sc", "Sc", "Sc", "Sc", "Sc", "Sc", "Sc", "Sc", "La", "La", "La", "La", "La", "La", "La", "La", "La", "La", "La", "O", "O", "O", "O", "O", "O", "O", "O", "O", "O", "O", "O", "O", "O", "O", "O", "O", "O", "O", "O", "O", "O", "O", "O", "O", "O", "O", "O", "O", "O", "O", "O", "O", "O", "O", "O", "O", "O", "O", "Zr", "Zr", "Zr", "Sn", "Sn", "Sn", "Sn", "Sn", "Sn", "Sn", "Sn", "Sn", "Sn", "Sr", "Sr", "Sr", "Sr", "Sr", "Sr", "Sr", "Sr", "Sr", "Sr", "Sr", "Sr", "Sr"], "cell": [[5.733, 0.0, 0.0], [0.0, 5.733, 0.0], [-0.011258, 0.063632, 48.707583]], "positions": [[1.192733, 1.764169, 48.436984], [1.182107, 1.69116, 7.6738], [1.179493, 1.692217, 15.764261], [4.048607, 1.17534, 8.521202], [4.042963, 1.171829, 16.615451], [1.689299, 4.610011, 48.44677], [1.684393, 4.55766, 7.6738], [1.682985, 4.558483, 15.769089], [4.550893, 4.04184, 8.521202], [4.548792, 4.044008, 16.623444], [0.517756, 0.168149, 2.029092], [0.56364, 0.175148, 10.121876], [0.555827, 0.178072, 18.208937], [2.34889, 3.00715, 2.018553], [2.30286, 3.041648, 10.121876], [2.313267, 3.029003, 18.208927], [1.17461, 1.702883, 4.454632], [1.182107, 1.69116, 12.569953], [1.132063, 1.71819, 20.60942], [4.036097, 1.168977, 3.629665], [4.048607, 1.17534, 11.72255], [4.045656, 1.185523, 19.824186], [1.697932, 4.568472, 4.442723], [1.684393, 4.55766, 12.569953], [1.617395, 4.500844, 20.595249], [4.563078, 4.028855, 3.634734], [4.550893, 4.04184, 11.72255], [4.533667, 4.039557, 19.863583], [5.170854, 5.556114, 6.072535], [5.16936, 5.557852, 14.170627], [3.427813, 2.691345, 6.071681], [3.43014, 2.691352, 14.170627], [3.375239, 2.774411, 22.30172], [0.035364, 0.001091, -0.044717], [0.0, 5.733, 8.097501], [-0.00411, 5.736145, 16.191971], [2.8665, 2.8665, 8.097501], [2.866158, 2.866027, 16.19395], [-0.010934, 5.732627, 4.042329], [0.0, 5.733, 12.146252], [0.00906, 5.733602, 20.222285], [2.880013, 2.870271, 4.057969], [2.8665, 2.8665, 12.146252], [2.835162, 2.857565, 20.231909], [2.886688, 5.53334, 2.010942], [2.921745, 5.503453, 10.121876], [2.91504, 5.504738, 18.22553], [5.679999, 2.637153, 2.014414], [5.677755, 2.636953, 10.121876], [5.674704, 2.644117, 18.230539], [2.810783, 0.228133, 6.070025], [2.811255, 0.229547, 14.170627], [0.05668, 3.095799, 6.070277], [0.055245, 3.096047, 14.170627], [0.043658, 3.092658, 22.169692], [1.212812, 1.686607, 23.944822], [1.245321, 1.664343, 32.167558], [1.241501, 1.682941, 40.300966], [4.075496, 1.245096, 24.629238], [4.085081, 1.271272, 32.70831], [4.080834, 1.290255, 40.843082], [4.07469, 1.257402, 0.411901], [1.621081, 4.476946, 23.974043], [1.639259, 4.510676, 32.165987], [1.635502, 4.530471, 40.299996], [4.493375, 4.093062, 24.631655], [4.479019, 4.117605, 32.70674], [4.475688, 4.136211, 40.841058], [4.478554, 4.086765, 0.414227], [0.390595, 0.093649, 26.362281], [0.357496, 0.096225, 34.492752], [0.352462, 0.117672, 42.636907], [2.448706, 2.960818, 26.340275], [2.467326, 2.980319, 34.480664], [2.458842, 3.00063, 42.613999], [1.252962, 1.629618, 28.675236], [1.246144, 1.649713, 36.796798], [1.247673, 1.675728, 44.940484], [4.116718, 1.271596, 28.07094], [4.109296, 1.287288, 36.206075], [4.105082, 1.313957, 44.33248], [1.615139, 4.49154, 28.672285], [1.61158, 4.514238, 36.80344], [1.615154, 4.535077, 44.943208], [4.472133, 4.138702, 28.073523], [4.474732, 4.151814, 36.212717], [4.468754, 4.173093, 44.335346], [5.297372, 5.579035, 22.293651], [5.366168, 5.683672, 30.379525], [5.363381, 5.705302, 38.516763], [5.332925, 5.706123, 46.653054], [3.26046, 2.802843, 30.393347], [3.25355, 2.821208, 38.52885], [3.28129, 2.833676, 46.672368], [-0.027486, 5.749724, 24.30289], [-0.00433, 5.757474, 32.437149], [-0.007632, 5.776605, 40.578929], [2.876043, 2.874226, 24.302827], [2.86217, 2.890974, 32.437149], [2.85783, 2.910252, 40.573779], [2.846943, 2.872226, -0.023399], [0.002027, 5.748501, 28.370445], [-0.006062, 5.767263, 36.504757], [-0.014677, 5.791451, 44.657526], [2.861758, 2.878815, 28.371721], [2.860438, 2.900763, 36.504757], [2.861284, 2.923491, 44.635808], [2.894756, 5.576231, 26.376187], [2.885401, 5.609618, 34.486411], [2.880856, 5.629497, 42.623847], [5.689569, 2.728665, 26.375779], [5.6912, 2.752423, 34.489727], [5.686909, 2.770721, 42.625838], [2.820251, 0.187378, 22.202522], [2.840558, 0.171938, 30.395345], [2.835475, 0.191909, 38.523104], [2.829272, 0.222074, 46.64882], [0.033469, 3.030991, 30.393261], [0.029676, 3.049104, 38.519788], [0.039417, 3.096133, 46.647194]]}}, "run_times": ["r²SCAN relaxation of a strained layer in the DFT code, 4 runs (20 atoms): 43 to 61 s each on 16 vCPUs (AMD EPYC, Intel Xeon).", "r²SCAN bands and permittivity of a strained layer in the DFT code, 2 runs (20 atoms): 61 to 90 s each on 16 vCPUs (AMD EPYC).", "r²SCAN, HSE06, dielectric-dependent hybrid and spin–orbit levels of a strained layer in the DFT code, 2 runs (20 atoms): 133 to 138 s each on 16 vCPUs (AMD EPYC).", "r²SCAN relaxation of the superlattice (120 atoms): 325 s on 16 vCPUs (AMD EPYC)."]}